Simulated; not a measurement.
{"material": "amorphous Sn₀.₇Si₀.₃O₂ on GaN", "family": "amorphous insulators on GaN and silicon carbide", "design": {"channel": "GaN", "host": "Sn", "guest": "Si", "share": 0.3, "nitrogen": 0}, "what": "one periodic stack of amorphous Sn₀.₇Si₀.₃O₂ and GaN(0001), with two interfaces", "formula": "Ga120Sn28H18N120O89Si12", "method": "Quenched from the melt with the learned potential PET-MAD, and partly relaxed in r²SCAN with the channel's inner planes held. The barriers use this stack's line-up, HSE06 edges for the channel, and dielectric-dependent PBE0 edges for the vibrating glass. The channel is two mirrored halves, whose backs are capped with hydrogen and face each other across a gap.", "check_against_measurements": {"summary": "Barriers for holes were compared with 18 photoemission values from three groups, mostly of simple oxides on GaN. A change of insulator within one group's values was 0.63 eV off, against 1.03 eV for predicting no change, but among the metal oxides alone it was hardly better than predicting no change. Barriers for electrons failed the same check (1.6 eV off, no better than no change), and oxynitrides, the interface's own dipole and the other properties are unchecked.", "properties": {"barrier for holes": {"bar": "missed, with an error in a change of 0.63 eV, where 0.5 was allowed and predicting no change gives 1.03", "least_change_taken_as_resolved": "0.65 eV"}}, "failed": {"barrier for electrons": "an error in a change of 1.63 eV, against a bar of 0.50 and 1.60 for predicting no change"}}, "known_limit": "Against 12 measured cases on GaN and SiC, ten of this method's conduction edges were within about 0.8 eV, as often high as low. MgO's was about 3 eV too low, and that of an oxide of Al and Ti 1.5 eV too high. So a change in the barrier for electrons between insulators was no better than predicting none.", "caveats": ["By our own rule, a cell is partly crystallised if its cations' strongest Bragg peak is over half a perfect crystal's. Glassy ones have 0.15 to 0.4 of it, and some lie between.", "The hybrid's gaps of these glasses can miss those of real films by about 2 eV either way. Silica's is 9.9 eV against a measured 8.9 (Afanas'ev and Stesmans, 2000), and MgO's barriers on GaN are 2.3 eV for holes and 0.1 for electrons, against a measured 1.2 and 2.8 (Supardan and colleagues, 2019)."], "quench_ps": 13.8, "partly_crystallised": false, "strongest_bragg_peak_of_the_cations": 0.281, "barriers_ev": {"electrons": 0.405, "holes": 0.841}, "r2scan_gap_at_one_k_point_ev": 1.594, "largest_force_left_ev_angstrom": 0.047, "structure_from_learned_potential": {"lattice_angstrom": [[9.567, 5.524, 0.0], [-9.567, 5.524, 0.0], [0.0, 0.0, 47.377]], "sites_fractional": [["Ga", 0.0014, 0.5002, 0.5918], ["Ga", 0.167, 0.8369, 0.5913], ["Ga", 0.9929, 0.9931, 0.5945], ["Ga", 0.1686, 0.3381, 0.5919], ["Ga", 0.336, 0.6699, 0.5904], ["Ga", 0.3338, 0.1682, 0.5929], ["Ga", 0.5025, 0.5005, 0.5909], ["Ga", 0.6648, 0.8403, 0.5922], ["Ga", 0.4976, 0.0035, 0.59], ["Ga", 0.6706, 0.3408, 0.5944], ["Ga", 0.8376, 0.6701, 0.5915], ["Ga", 0.8392, 0.1702, 0.5918], ["N", 0.1679, 0.6685, 0.5792], ["N", 0.333, 0.0036, 0.5769], ["N", 0.1618, 0.1657, 0.5812], ["N", 0.3341, 0.5019, 0.5776], ["N", 0.499, 0.8368, 0.5776], ["N", 0.5009, 0.3331, 0.5788], ["N", 0.6692, 0.673, 0.5798], ["N", 0.8336, 0.0011, 0.5785], ["N", 0.67, 0.1707, 0.5803], ["N", 0.837, 0.5038, 0.5782], ["N", 0.0012, 0.8367, 0.578], ["N", 0.0035, 0.3364, 0.5778], ["Ga", 0.1665, 0.6669, 0.5376], ["Ga", 0.3329, 0.0005, 0.5368], ["Ga", 0.1656, 0.1659, 0.5386], ["Ga", 0.3331, 0.4999, 0.5369], ["Ga", 0.5001, 0.8338, 0.5368], ["Ga", 0.5002, 0.3325, 0.5378], ["Ga", 0.6673, 0.6679, 0.5378], ["Ga", 0.8339, 0.0001, 0.5376], ["Ga", 0.6676, 0.168, 0.5381], ["Ga", 0.8335, 0.5002, 0.5375], ["Ga", 0.0002, 0.8343, 0.5373], ["Ga", 0.0007, 0.3339, 0.5371], ["N", 0.0, 0.5, 0.5239], ["N", 0.1667, 0.8333, 0.5239], ["N", 0.0, 0.0, 0.5239], ["N", 0.1667, 0.3333, 0.5239], ["N", 0.3333, 0.6667, 0.5239], ["N", 0.3333, 0.1667, 0.5239], ["N", 0.5, 0.5, 0.5239], ["N", 0.6667, 0.8333, 0.5239], ["N", 0.5, 0.0, 0.5239], ["N", 0.6667, 0.3333, 0.5239], ["N", 0.8333, 0.6667, 0.5239], ["N", 0.8333, 0.1667, 0.5239], ["Ga", 0.0, 0.5, 0.4826], ["Ga", 0.1667, 0.8333, 0.4826], ["Ga", 0.0, 0.0, 0.4826], ["Ga", 0.1667, 0.3333, 0.4826], ["Ga", 0.3333, 0.6667, 0.4826], ["Ga", 0.3333, 0.1667, 0.4826], ["Ga", 0.5, 0.5, 0.4826], ["Ga", 0.6667, 0.8333, 0.4826], ["Ga", 0.5, 0.0, 0.4826], ["Ga", 0.6667, 0.3333, 0.4826], ["Ga", 0.8333, 0.6667, 0.4826], ["Ga", 0.8333, 0.1667, 0.4826], ["N", 0.1667, 0.6667, 0.4691], ["N", 0.3333, 1.0, 0.4691], ["N", 0.1667, 0.1667, 0.4691], ["N", 0.3333, 0.5, 0.4691], ["N", 0.5, 0.8333, 0.4691], ["N", 0.5, 0.3333, 0.4691], ["N", 0.6667, 0.6667, 0.4691], ["N", 0.8333, 1.0, 0.4691], ["N", 0.6667, 0.1667, 0.4691], ["N", 0.8333, 0.5, 0.4691], ["N", 0.0, 0.8333, 0.4691], ["N", 1.0, 0.3333, 0.4691], ["Ga", 0.1667, 0.6667, 0.4278], ["Ga", 0.3333, 1.0, 0.4278], ["Ga", 0.1667, 0.1667, 0.4278], ["Ga", 0.3333, 0.5, 0.4278], ["Ga", 0.5, 0.8333, 0.4278], ["Ga", 0.5, 0.3333, 0.4278], ["Ga", 0.6667, 0.6667, 0.4278], ["Ga", 0.8333, 1.0, 0.4278], ["Ga", 0.6667, 0.1667, 0.4278], ["Ga", 0.8333, 0.5, 0.4278], ["Ga", 0.0, 0.8333, 0.4278], ["Ga", 1.0, 0.3333, 0.4278], ["N", 0.0, 0.5, 0.4142], ["N", 0.1667, 0.8333, 0.4142], ["N", 0.0, 0.0, 0.4142], ["N", 0.1667, 0.3333, 0.4142], ["N", 0.3333, 0.6667, 0.4142], ["N", 0.3333, 0.1667, 0.4142], ["N", 0.5, 0.5, 0.4142], ["N", 0.6667, 0.8333, 0.4142], ["N", 0.5, 0.0, 0.4142], ["N", 0.6667, 0.3333, 0.4142], ["N", 0.8333, 0.6667, 0.4142], ["N", 0.8333, 0.1667, 0.4142], ["Ga", 0.0, 0.5, 0.3729], ["Ga", 0.1667, 0.8333, 0.3729], ["Ga", 0.0, 0.0, 0.3729], ["Ga", 0.1667, 0.3333, 0.3729], ["Ga", 0.3333, 0.6667, 0.3729], ["Ga", 0.3333, 0.1667, 0.3729], ["Ga", 0.5, 0.5, 0.3729], ["Ga", 0.6667, 0.8333, 0.3729], ["Ga", 0.5, 0.0, 0.3729], ["Ga", 0.6667, 0.3333, 0.3729], ["Ga", 0.8333, 0.6667, 0.3729], ["Ga", 0.8333, 0.1667, 0.3729], ["N", 0.1667, 0.6667, 0.3594], ["N", 0.3333, 1.0, 0.3594], ["N", 0.1667, 0.1667, 0.3594], ["N", 0.3333, 0.5, 0.3594], ["N", 0.5, 0.8333, 0.3594], ["N", 0.5, 0.3333, 0.3594], ["N", 0.6667, 0.6667, 0.3594], ["N", 0.8333, 1.0, 0.3594], ["N", 0.6667, 0.1667, 0.3594], ["N", 0.8333, 0.5, 0.3594], ["N", 0.0, 0.8333, 0.3594], ["N", 1.0, 0.3333, 0.3594], ["H", 0.3333, 1.0, 0.3379], ["H", 0.1667, 0.1667, 0.3379], ["H", 0.3333, 0.5, 0.3379], ["H", 0.5, 0.8333, 0.3379], ["H", 0.6667, 0.6667, 0.3379], ["H", 0.6667, 0.1667, 0.3379], ["H", 0.8333, 0.5, 0.3379], ["H", 0.0, 0.8333, 0.3379], ["H", 1.0, 0.3333, 0.3379], ["Ga", 0.9938, 0.5003, 0.0028], ["Ga", 0.1636, 0.8331, 0.0066], ["Ga", 0.9951, 0.0021, 0.9988], ["Ga", 0.1626, 0.3364, 0.0012], ["Ga", 0.3323, 0.6656, 0.9985], ["Ga", 0.3265, 0.1658, 0.9972], ["Ga", 0.4956, 0.4959, 0.9992], ["Ga", 0.6562, 0.8271, 0.9963], ["Ga", 0.4974, 0.0042, 0.9975], ["Ga", 0.6659, 0.3375, 0.0022], ["Ga", 0.83, 0.6737, 0.0003], ["Ga", 0.8295, 0.1696, 0.0004], ["N", 0.1671, 0.6677, 0.0136], ["N", 0.3298, 0.0018, 0.0127], ["N", 0.1621, 0.1673, 0.0131], ["N", 0.331, 0.4998, 0.014], ["N", 0.4957, 0.8369, 0.012], ["N", 0.4923, 0.329, 0.013], ["N", 0.661, 0.6657, 0.0133], ["N", 0.8244, 0.9962, 0.0117], ["N", 0.6616, 0.167, 0.0141], ["N", 0.8311, 0.5081, 0.0149], ["N", 0.9987, 0.8376, 0.0139], ["N", 0.9964, 0.3347, 0.015], ["Ga", 0.1679, 0.6656, 0.0555], ["Ga", 0.3355, 0.0026, 0.0548], ["Ga", 0.1665, 0.1666, 0.0542], ["Ga", 0.3335, 0.5, 0.0547], ["Ga", 0.5002, 0.8343, 0.0535], ["Ga", 0.4983, 0.3329, 0.0543], ["Ga", 0.6653, 0.6667, 0.0542], ["Ga", 0.8312, 0.9987, 0.0536], ["Ga", 0.666, 0.1662, 0.0548], ["Ga", 0.8328, 0.5012, 0.0555], ["Ga", 0.9983, 0.8339, 0.0555], ["Ga", 0.9996, 0.3327, 0.0555], ["N", 0.0, 0.5, 0.0683], ["N", 0.1667, 0.8333, 0.0683], ["N", 0.0, 0.0, 0.0683], ["N", 0.1667, 0.3333, 0.0683], ["N", 0.3333, 0.6667, 0.0683], ["N", 0.3333, 0.1667, 0.0683], ["N", 0.5, 0.5, 0.0683], ["N", 0.6667, 0.8333, 0.0683], ["N", 0.5, 0.0, 0.0683], ["N", 0.6667, 0.3333, 0.0683], ["N", 0.8333, 0.6667, 0.0683], ["N", 0.8333, 0.1667, 0.0683], ["Ga", 0.0, 0.5, 0.1096], ["Ga", 0.1667, 0.8333, 0.1096], ["Ga", 0.0, 0.0, 0.1096], ["Ga", 0.1667, 0.3333, 0.1096], ["Ga", 0.3333, 0.6667, 0.1096], ["Ga", 0.3333, 0.1667, 0.1096], ["Ga", 0.5, 0.5, 0.1096], ["Ga", 0.6667, 0.8333, 0.1096], ["Ga", 0.5, 0.0, 0.1096], ["Ga", 0.6667, 0.3333, 0.1096], ["Ga", 0.8333, 0.6667, 0.1096], ["Ga", 0.8333, 0.1667, 0.1096], ["N", 0.1667, 0.6667, 0.1231], ["N", 0.3333, 1.0, 0.1231], ["N", 0.1667, 0.1667, 0.1231], ["N", 0.3333, 0.5, 0.1231], ["N", 0.5, 0.8333, 0.1231], ["N", 0.5, 0.3333, 0.1231], ["N", 0.6667, 0.6667, 0.1231], ["N", 0.8333, 1.0, 0.1231], ["N", 0.6667, 0.1667, 0.1231], ["N", 0.8333, 0.5, 0.1231], ["N", 0.0, 0.8333, 0.1231], ["N", 1.0, 0.3333, 0.1231], ["Ga", 0.1667, 0.6667, 0.1645], ["Ga", 0.3333, 1.0, 0.1645], ["Ga", 0.1667, 0.1667, 0.1645], ["Ga", 0.3333, 0.5, 0.1645], ["Ga", 0.5, 0.8333, 0.1645], ["Ga", 0.5, 0.3333, 0.1645], ["Ga", 0.6667, 0.6667, 0.1645], ["Ga", 0.8333, 1.0, 0.1645], ["Ga", 0.6667, 0.1667, 0.1645], ["Ga", 0.8333, 0.5, 0.1645], ["Ga", 0.0, 0.8333, 0.1645], ["Ga", 1.0, 0.3333, 0.1645], ["N", 0.0, 0.5, 0.178], ["N", 0.1667, 0.8333, 0.178], ["N", 0.0, 0.0, 0.178], ["N", 0.1667, 0.3333, 0.178], ["N", 0.3333, 0.6667, 0.178], ["N", 0.3333, 0.1667, 0.178], ["N", 0.5, 0.5, 0.178], ["N", 0.6667, 0.8333, 0.178], ["N", 0.5, 0.0, 0.178], ["N", 0.6667, 0.3333, 0.178], ["N", 0.8333, 0.6667, 0.178], ["N", 0.8333, 0.1667, 0.178], ["Ga", 0.0, 0.5, 0.2193], ["Ga", 0.1667, 0.8333, 0.2193], ["Ga", 0.0, 0.0, 0.2193], ["Ga", 0.1667, 0.3333, 0.2193], ["Ga", 0.3333, 0.6667, 0.2193], ["Ga", 0.3333, 0.1667, 0.2193], ["Ga", 0.5, 0.5, 0.2193], ["Ga", 0.6667, 0.8333, 0.2193], ["Ga", 0.5, 0.0, 0.2193], ["Ga", 0.6667, 0.3333, 0.2193], ["Ga", 0.8333, 0.6667, 0.2193], ["Ga", 0.8333, 0.1667, 0.2193], ["N", 0.1667, 0.6667, 0.2328], ["N", 0.3333, 1.0, 0.2328], ["N", 0.1667, 0.1667, 0.2328], ["N", 0.3333, 0.5, 0.2328], ["N", 0.5, 0.8333, 0.2328], ["N", 0.5, 0.3333, 0.2328], ["N", 0.6667, 0.6667, 0.2328], ["N", 0.8333, 1.0, 0.2328], ["N", 0.6667, 0.1667, 0.2328], ["N", 0.8333, 0.5, 0.2328], ["N", 0.0, 0.8333, 0.2328], ["N", 1.0, 0.3333, 0.2328], ["H", 0.3333, 1.0, 0.2543], ["H", 0.1667, 0.1667, 0.2543], ["H", 0.3333, 0.5, 0.2543], ["H", 0.5, 0.8333, 0.2543], ["H", 0.6667, 0.6667, 0.2543], ["H", 0.6667, 0.1667, 0.2543], ["H", 0.8333, 0.5, 0.2543], ["H", 0.0, 0.8333, 0.2543], ["H", 1.0, 0.3333, 0.2543], ["O", 0.0144, 0.6145, 0.6782], ["O", 0.2915, 0.1479, 0.9587], ["O", 0.3232, 0.1384, 0.6309], ["Sn", 0.9665, 0.7096, 0.7089], ["O", 0.6862, 0.8432, 0.772], ["O", 0.3798, 0.3037, 0.7604], ["O", 0.1657, 0.3686, 0.8555], ["O", 0.8077, 0.1979, 0.7215], ["Sn", 0.9997, 0.3691, 0.9397], ["O", 0.9116, 0.1361, 0.8082], ["O", 0.8544, 0.54, 0.7888], ["O", 0.3269, 0.0594, 0.7806], ["Si", 0.4739, 0.6353, 0.9478], ["O", 0.852, 0.1129, 0.8696], ["Sn", 0.1832, 0.0548, 0.7517], ["O", 0.6288, 0.9736, 0.8296], ["O", 0.7734, 0.616, 0.6764], ["O", 0.6127, 0.7744, 0.9592], ["O", 0.449, 0.9845, 0.6289], ["O", 0.0928, 0.9237, 0.8491], ["O", 0.45, 0.5805, 0.7691], ["O", 0.8594, 0.5125, 0.7248], ["O", 0.1761, 0.8581, 0.6293], ["O", 0.5247, 0.714, 0.7167], ["O", 0.0882, 0.7814, 0.7975], ["Sn", 0.2697, 0.4905, 0.8872], ["O", 0.1991, 0.3935, 0.6322], ["Sn", 0.9303, 0.8473, 0.926], ["O", 0.8295, 0.2086, 0.9629], ["O", 0.8675, 0.6775, 0.6301], ["O", 0.695, 0.5452, 0.9164], ["Sn", 0.3026, 0.5834, 0.7078], ["O", 0.1341, 0.0072, 0.9161], ["O", 0.9881, 0.2075, 0.9166], ["O", 0.5239, 0.4613, 0.712], ["O", 0.923, 0.9301, 0.6322], ["O", 0.6662, 0.0361, 0.676], ["Sn", 0.6109, 0.6438, 0.7983], ["Sn", 0.3291, 0.9092, 0.7134], ["O", 0.5727, 0.4527, 0.8058], ["Si", 0.4674, 0.2037, 0.8627], ["O", 0.8368, 0.3708, 0.9196], ["O", 0.4935, 0.0461, 0.9599], ["Si", 0.7205, 0.1902, 0.6934], ["O", 0.5812, 0.1355, 0.8004], ["O", 0.3809, 0.1689, 0.831], ["O", 0.8307, 0.3122, 0.6715], ["Sn", 0.3337, 0.0345, 0.9224], ["O", 0.479, 0.4991, 0.6286], ["Si", 0.5093, 0.9752, 0.8106], ["O", 0.8479, 0.7015, 0.9614], ["O", 0.2802, 0.3317, 0.9118], ["Sn", 0.8292, 0.017, 0.6567], ["O", 0.3559, 0.7699, 0.6844], ["Si", 0.003, 0.7708, 0.864], ["O", 0.9912, 0.0, 0.9602], ["O", 0.9935, 0.4753, 0.6305], ["Sn", 0.8446, 0.4146, 0.7593], ["Sn", 0.1399, 0.1722, 0.9372], ["O", 0.1042, 0.4291, 0.6959], ["O", 0.6925, 0.0798, 0.9126], ["Sn", 0.7581, 0.1692, 0.8418], ["O", 0.8299, 0.7514, 0.7294], ["Sn", 0.4976, 0.4107, 0.9135], ["O", 0.3604, 0.9022, 0.8294], ["Sn", 0.4917, 0.8663, 0.6544], ["O", 0.2961, 0.7131, 0.7364], ["Si", 0.8309, 0.0769, 0.9026], ["O", 0.6833, 0.3736, 0.6315], ["O", 0.9913, 0.5122, 0.9646], ["Sn", 0.505, 0.8123, 0.7515], ["Sn", 0.6639, 0.6581, 0.7055], ["O", 0.5972, 0.2237, 0.697], ["Si", 0.307, 0.9947, 0.6427], ["O", 0.4778, 0.3488, 0.8734], ["O", 0.14, 0.8609, 0.7307], ["O", 0.9807, 0.1691, 0.6809], ["O", 0.1776, 0.5641, 0.8091], ["O", 0.4559, 0.5914, 0.9137], ["Sn", 0.2152, 0.9649, 0.8167], ["O", 0.6533, 0.9041, 0.629], ["O", 0.2421, 0.4144, 0.7363], ["Sn", 0.514, 0.2925, 0.7249], ["O", 0.0154, 0.6943, 0.9267], ["Sn", 0.6639, 0.1985, 0.9392], ["O", 0.4798, 0.4953, 0.9602], ["O", 0.2167, 0.3429, 0.7917], ["O", 0.8257, 0.9384, 0.9137], ["O", 0.9, 0.7738, 0.8872], ["O", 0.3312, 0.6742, 0.8703], ["Sn", 0.0206, 0.344, 0.6573], ["Si", 0.3222, 0.4164, 0.766], ["Sn", 0.8449, 0.4985, 0.6548], ["O", 0.6199, 0.2203, 0.8572], ["O", 0.903, 0.18, 0.6287], ["O", 0.446, 0.8404, 0.7891], ["O", 0.8994, 0.3496, 0.8266], ["Si", 0.3598, 0.5207, 0.6421], ["O", 0.3655, 0.0656, 0.881], ["Si", 0.9279, 0.6817, 0.8064], ["O", 0.5089, 0.2306, 0.9227], ["Sn", 0.0783, 0.3573, 0.8171], ["O", 0.2822, 0.8341, 0.9227], ["O", 0.7486, 0.8161, 0.6708], ["Sn", 0.4929, 0.2573, 0.7939], ["Sn", 0.8859, 0.9753, 0.786], ["O", 0.1408, 0.5421, 0.9129], ["O", 0.1328, 0.3229, 0.9623], ["O", 0.3731, 0.6713, 0.6301], ["O", 0.5114, 0.6752, 0.8282], ["Sn", 0.0161, 0.2683, 0.7264], ["O", 0.338, 0.9884, 0.6751], ["O", 0.3352, 0.1104, 0.7226], ["Sn", 0.8316, 0.5306, 0.9402], ["O", 0.3383, 0.6369, 0.9608], ["O", 0.9843, 0.3546, 0.762], ["Si", 0.876, 0.7852, 0.6562], ["O", 0.6298, 0.31, 0.7589], ["O", 0.8276, 0.7605, 0.7999], ["Si", 0.1469, 0.7008, 0.9087], ["O", 0.375, 0.5276, 0.6752], ["O", 0.6857, 0.3661, 0.9643], ["O", 0.1119, 0.7231, 0.8767], ["O", 0.081, 0.0117, 0.7889], ["O", 0.9111, 0.6552, 0.84], ["O", 0.0041, 0.8561, 0.6779], ["O", 0.5124, 0.9776, 0.7322], ["Sn", 0.3433, 0.6959, 0.8291], ["O", 0.0254, 0.103, 0.7434]]}, "structure_after_r2scan": {"lattice_angstrom": [[9.567, 5.524, 0.0], [-9.567, 5.524, 0.0], [0.0, 0.0, 47.377]], "sites_fractional": [["Ga", 0.0019, 0.4982, 0.5917], ["Ga", 0.1685, 0.8356, 0.5917], ["Ga", 0.9937, 0.9914, 0.5947], ["Ga", 0.1695, 0.3367, 0.592], ["Ga", 0.3365, 0.6681, 0.5909], ["Ga", 0.335, 0.1663, 0.5935], ["Ga", 0.5033, 0.4991, 0.5906], ["Ga", 0.6652, 0.8381, 0.5924], ["Ga", 0.4992, 0.0022, 0.5897], ["Ga", 0.671, 0.3389, 0.5943], ["Ga", 0.8385, 0.6687, 0.5918], ["Ga", 0.8403, 0.1686, 0.5918], ["N", 0.1688, 0.6671, 0.5793], ["N", 0.334, 0.0025, 0.577], ["N", 0.1634, 0.1643, 0.5815], ["N", 0.3346, 0.5008, 0.5776], ["N", 0.4997, 0.8348, 0.5777], ["N", 0.5012, 0.3313, 0.5788], ["N", 0.6704, 0.6716, 0.5798], ["N", 0.8342, 0.999, 0.5786], ["N", 0.6715, 0.1696, 0.5801], ["N", 0.8375, 0.5026, 0.5783], ["N", 0.0026, 0.8354, 0.5782], ["N", 0.0046, 0.3346, 0.5778], ["Ga", 0.1667, 0.6668, 0.5377], ["Ga", 0.333, 0.0006, 0.5369], ["Ga", 0.1658, 0.1657, 0.5387], ["Ga", 0.3331, 0.4998, 0.5369], ["Ga", 0.5001, 0.8334, 0.5369], ["Ga", 0.5001, 0.3322, 0.5378], ["Ga", 0.6676, 0.6679, 0.5379], ["Ga", 0.8339, 0.9998, 0.5377], ["Ga", 0.6679, 0.1681, 0.538], ["Ga", 0.8336, 0.5002, 0.5375], ["Ga", 0.0004, 0.8341, 0.5375], ["Ga", 0.0009, 0.3337, 0.5371], ["N", 0.0, 0.5, 0.5239], ["N", 0.1667, 0.8333, 0.5239], ["N", 0.0, 0.0, 0.5239], ["N", 0.1667, 0.3333, 0.5239], ["N", 0.3333, 0.6667, 0.5239], ["N", 0.3333, 0.1667, 0.5239], ["N", 0.5, 0.5, 0.5239], ["N", 0.6667, 0.8333, 0.5239], ["N", 0.5, 0.0, 0.5239], ["N", 0.6667, 0.3333, 0.5239], ["N", 0.8333, 0.6667, 0.5239], ["N", 0.8333, 0.1667, 0.5239], ["Ga", 0.0, 0.5, 0.4826], ["Ga", 0.1667, 0.8333, 0.4826], ["Ga", 0.0, 0.0, 0.4826], ["Ga", 0.1667, 0.3333, 0.4826], ["Ga", 0.3333, 0.6667, 0.4826], ["Ga", 0.3333, 0.1667, 0.4826], ["Ga", 0.5, 0.5, 0.4826], ["Ga", 0.6667, 0.8333, 0.4826], ["Ga", 0.5, 0.0, 0.4826], ["Ga", 0.6667, 0.3333, 0.4826], ["Ga", 0.8333, 0.6667, 0.4826], ["Ga", 0.8333, 0.1667, 0.4826], ["N", 0.1667, 0.6667, 0.4691], ["N", 0.3333, 1.0, 0.4691], ["N", 0.1667, 0.1667, 0.4691], ["N", 0.3333, 0.5, 0.4691], ["N", 0.5, 0.8333, 0.4691], ["N", 0.5, 0.3333, 0.4691], ["N", 0.6667, 0.6667, 0.4691], ["N", 0.8333, 1.0, 0.4691], ["N", 0.6667, 0.1667, 0.4691], ["N", 0.8333, 0.5, 0.4691], ["N", 0.0, 0.8333, 0.4691], ["N", 1.0, 0.3333, 0.4691], ["Ga", 0.1667, 0.6667, 0.4278], ["Ga", 0.3333, 1.0, 0.4278], ["Ga", 0.1667, 0.1667, 0.4278], ["Ga", 0.3333, 0.5, 0.4278], ["Ga", 0.5, 0.8333, 0.4278], ["Ga", 0.5, 0.3333, 0.4278], ["Ga", 0.6667, 0.6667, 0.4278], ["Ga", 0.8333, 1.0, 0.4278], ["Ga", 0.6667, 0.1667, 0.4278], ["Ga", 0.8333, 0.5, 0.4278], ["Ga", 0.0, 0.8333, 0.4278], ["Ga", 1.0, 0.3333, 0.4278], ["N", 0.0, 0.5, 0.4142], ["N", 0.1667, 0.8333, 0.4142], ["N", 0.0, 0.0, 0.4142], ["N", 0.1667, 0.3333, 0.4142], ["N", 0.3333, 0.6667, 0.4142], ["N", 0.3333, 0.1667, 0.4142], ["N", 0.5, 0.5, 0.4142], ["N", 0.6667, 0.8333, 0.4142], ["N", 0.5, 0.0, 0.4142], ["N", 0.6667, 0.3333, 0.4142], ["N", 0.8333, 0.6667, 0.4142], ["N", 0.8333, 0.1667, 0.4142], ["Ga", 0.0, 0.5, 0.3729], ["Ga", 0.1667, 0.8333, 0.3729], ["Ga", 0.0, 0.0, 0.3729], ["Ga", 0.1667, 0.3333, 0.3729], ["Ga", 0.3333, 0.6667, 0.3729], ["Ga", 0.3333, 0.1667, 0.3729], ["Ga", 0.5, 0.5, 0.3729], ["Ga", 0.6667, 0.8333, 0.3729], ["Ga", 0.5, 0.0, 0.3729], ["Ga", 0.6667, 0.3333, 0.3729], ["Ga", 0.8333, 0.6667, 0.3729], ["Ga", 0.8333, 0.1667, 0.3729], ["N", 0.1667, 0.6667, 0.3594], ["N", 0.3333, 1.0, 0.3594], ["N", 0.1667, 0.1667, 0.3594], ["N", 0.3333, 0.5, 0.3594], ["N", 0.5, 0.8333, 0.3594], ["N", 0.5, 0.3333, 0.3594], ["N", 0.6667, 0.6667, 0.3594], ["N", 0.8333, 1.0, 0.3594], ["N", 0.6667, 0.1667, 0.3594], ["N", 0.8333, 0.5, 0.3594], ["N", 0.0, 0.8333, 0.3594], ["N", 1.0, 0.3333, 0.3594], ["H", 0.3333, 1.0, 0.3379], ["H", 0.1667, 0.1667, 0.3379], ["H", 0.3333, 0.5, 0.3379], ["H", 0.5, 0.8333, 0.3379], ["H", 0.6667, 0.6667, 0.3379], ["H", 0.6667, 0.1667, 0.3379], ["H", 0.8333, 0.5, 0.3379], ["H", 0.0, 0.8333, 0.3379], ["H", 1.0, 0.3333, 0.3379], ["Ga", 0.9965, 0.4978, 0.0028], ["Ga", 0.1653, 0.8317, 0.0065], ["Ga", 0.9974, 0.9998, 0.9992], ["Ga", 0.1654, 0.3339, 0.0012], ["Ga", 0.3351, 0.6631, 0.998], ["Ga", 0.3293, 0.1644, 0.9977], ["Ga", 0.498, 0.4942, 0.9996], ["Ga", 0.6581, 0.8244, 0.9965], ["Ga", 0.4992, 0.0016, 0.9977], ["Ga", 0.6678, 0.3351, 0.0021], ["Ga", 0.832, 0.6708, 0.0001], ["Ga", 0.8317, 0.167, 0.0008], ["N", 0.1695, 0.6661, 0.0133], ["N", 0.3323, 0.0001, 0.0128], ["N", 0.1646, 0.1653, 0.0133], ["N", 0.3329, 0.4979, 0.0141], ["N", 0.4976, 0.8344, 0.012], ["N", 0.4955, 0.3277, 0.0132], ["N", 0.6639, 0.664, 0.0134], ["N", 0.8265, 0.9939, 0.0118], ["N", 0.6638, 0.165, 0.014], ["N", 0.8335, 0.5056, 0.0148], ["N", 0.9998, 0.835, 0.014], ["N", 0.999, 0.3323, 0.015], ["Ga", 0.1682, 0.6655, 0.0553], ["Ga", 0.3357, 0.0024, 0.0548], ["Ga", 0.1667, 0.1666, 0.0543], ["Ga", 0.3335, 0.4998, 0.0547], ["Ga", 0.5003, 0.8339, 0.0534], ["Ga", 0.4988, 0.3329, 0.0544], ["Ga", 0.6658, 0.6666, 0.0543], ["Ga", 0.8313, 0.9982, 0.0537], ["Ga", 0.6661, 0.166, 0.0547], ["Ga", 0.833, 0.5011, 0.0553], ["Ga", 0.9983, 0.8336, 0.0555], ["Ga", 1.0, 0.3324, 0.0554], ["N", 0.0, 0.5, 0.0683], ["N", 0.1667, 0.8333, 0.0683], ["N", 0.0, 0.0, 0.0683], ["N", 0.1667, 0.3333, 0.0683], ["N", 0.3333, 0.6667, 0.0683], ["N", 0.3333, 0.1667, 0.0683], ["N", 0.5, 0.5, 0.0683], ["N", 0.6667, 0.8333, 0.0683], ["N", 0.5, 0.0, 0.0683], ["N", 0.6667, 0.3333, 0.0683], ["N", 0.8333, 0.6667, 0.0683], ["N", 0.8333, 0.1667, 0.0683], ["Ga", 0.0, 0.5, 0.1096], ["Ga", 0.1667, 0.8333, 0.1096], ["Ga", 0.0, 0.0, 0.1096], ["Ga", 0.1667, 0.3333, 0.1096], ["Ga", 0.3333, 0.6667, 0.1096], ["Ga", 0.3333, 0.1667, 0.1096], ["Ga", 0.5, 0.5, 0.1096], ["Ga", 0.6667, 0.8333, 0.1096], ["Ga", 0.5, 0.0, 0.1096], ["Ga", 0.6667, 0.3333, 0.1096], ["Ga", 0.8333, 0.6667, 0.1096], ["Ga", 0.8333, 0.1667, 0.1096], ["N", 0.1667, 0.6667, 0.1231], ["N", 0.3333, 1.0, 0.1231], ["N", 0.1667, 0.1667, 0.1231], ["N", 0.3333, 0.5, 0.1231], ["N", 0.5, 0.8333, 0.1231], ["N", 0.5, 0.3333, 0.1231], ["N", 0.6667, 0.6667, 0.1231], ["N", 0.8333, 1.0, 0.1231], ["N", 0.6667, 0.1667, 0.1231], ["N", 0.8333, 0.5, 0.1231], ["N", 0.0, 0.8333, 0.1231], ["N", 1.0, 0.3333, 0.1231], ["Ga", 0.1667, 0.6667, 0.1645], ["Ga", 0.3333, 1.0, 0.1645], ["Ga", 0.1667, 0.1667, 0.1645], ["Ga", 0.3333, 0.5, 0.1645], ["Ga", 0.5, 0.8333, 0.1645], ["Ga", 0.5, 0.3333, 0.1645], ["Ga", 0.6667, 0.6667, 0.1645], ["Ga", 0.8333, 1.0, 0.1645], ["Ga", 0.6667, 0.1667, 0.1645], ["Ga", 0.8333, 0.5, 0.1645], ["Ga", 0.0, 0.8333, 0.1645], ["Ga", 1.0, 0.3333, 0.1645], ["N", 0.0, 0.5, 0.178], ["N", 0.1667, 0.8333, 0.178], ["N", 0.0, 0.0, 0.178], ["N", 0.1667, 0.3333, 0.178], ["N", 0.3333, 0.6667, 0.178], ["N", 0.3333, 0.1667, 0.178], ["N", 0.5, 0.5, 0.178], ["N", 0.6667, 0.8333, 0.178], ["N", 0.5, 0.0, 0.178], ["N", 0.6667, 0.3333, 0.178], ["N", 0.8333, 0.6667, 0.178], ["N", 0.8333, 0.1667, 0.178], ["Ga", 0.0, 0.5, 0.2193], ["Ga", 0.1667, 0.8333, 0.2193], ["Ga", 0.0, 0.0, 0.2193], ["Ga", 0.1667, 0.3333, 0.2193], ["Ga", 0.3333, 0.6667, 0.2193], ["Ga", 0.3333, 0.1667, 0.2193], ["Ga", 0.5, 0.5, 0.2193], ["Ga", 0.6667, 0.8333, 0.2193], ["Ga", 0.5, 0.0, 0.2193], ["Ga", 0.6667, 0.3333, 0.2193], ["Ga", 0.8333, 0.6667, 0.2193], ["Ga", 0.8333, 0.1667, 0.2193], ["N", 0.1667, 0.6667, 0.2328], ["N", 0.3333, 1.0, 0.2328], ["N", 0.1667, 0.1667, 0.2328], ["N", 0.3333, 0.5, 0.2328], ["N", 0.5, 0.8333, 0.2328], ["N", 0.5, 0.3333, 0.2328], ["N", 0.6667, 0.6667, 0.2328], ["N", 0.8333, 1.0, 0.2328], ["N", 0.6667, 0.1667, 0.2328], ["N", 0.8333, 0.5, 0.2328], ["N", 0.0, 0.8333, 0.2328], ["N", 1.0, 0.3333, 0.2328], ["H", 0.3333, 1.0, 0.2543], ["H", 0.1667, 0.1667, 0.2543], ["H", 0.3333, 0.5, 0.2543], ["H", 0.5, 0.8333, 0.2543], ["H", 0.6667, 0.6667, 0.2543], ["H", 0.6667, 0.1667, 0.2543], ["H", 0.8333, 0.5, 0.2543], ["H", 0.0, 0.8333, 0.2543], ["H", 1.0, 0.3333, 0.2543], ["O", 0.0179, 0.6027, 0.6777], ["O", 0.3001, 0.1447, 0.9592], ["O", 0.3293, 0.1357, 0.6316], ["Sn", 0.9726, 0.6975, 0.7087], ["O", 0.6838, 0.8154, 0.7746], ["O", 0.3858, 0.2923, 0.7606], ["O", 0.1791, 0.3607, 0.8563], ["O", 0.8146, 0.1902, 0.7211], ["Sn", 0.0038, 0.3577, 0.9397], ["O", 0.9092, 0.1096, 0.8113], ["O", 0.8553, 0.5165, 0.7909], ["O", 0.3198, 0.0432, 0.7805], ["Si", 0.4797, 0.6278, 0.9478], ["O", 0.8574, 0.0928, 0.8704], ["Sn", 0.1795, 0.0369, 0.7503], ["O", 0.6291, 0.9554, 0.8303], ["O", 0.7786, 0.6085, 0.6769], ["O", 0.617, 0.7684, 0.9595], ["O", 0.4553, 0.9823, 0.6285], ["O", 0.0887, 0.908, 0.8486], ["O", 0.449, 0.5628, 0.7706], ["O", 0.8757, 0.5046, 0.7261], ["O", 0.183, 0.8558, 0.6296], ["O", 0.5304, 0.7014, 0.7181], ["O", 0.0862, 0.7612, 0.7989], ["Sn", 0.278, 0.4837, 0.8881], ["O", 0.2007, 0.3901, 0.6323], ["Sn", 0.9395, 0.8385, 0.9269], ["O", 0.8342, 0.1985, 0.963], ["O", 0.8702, 0.6738, 0.6303], ["O", 0.6993, 0.5334, 0.9164], ["Sn", 0.308, 0.5724, 0.7084], ["O", 0.143, 0.998, 0.9168], ["O", 0.9933, 0.1947, 0.917], ["O", 0.5338, 0.4544, 0.7129], ["O", 0.9289, 0.9273, 0.6327], ["O", 0.6686, 0.03, 0.6761], ["Sn", 0.6036, 0.6165, 0.8003], ["Sn", 0.3392, 0.9007, 0.7146], ["O", 0.5729, 0.4296, 0.8072], ["Si", 0.473, 0.186, 0.8624], ["O", 0.8427, 0.3609, 0.9193], ["O", 0.4982, 0.0362, 0.9596], ["Si", 0.7252, 0.1837, 0.6937], ["O", 0.5791, 0.1148, 0.7994], ["O", 0.3826, 0.1503, 0.8311], ["O", 0.8323, 0.3065, 0.6716], ["Sn", 0.3421, 0.0242, 0.9227], ["O", 0.4803, 0.4965, 0.6283], ["Si", 0.5099, 0.959, 0.8115], ["O", 0.8531, 0.6925, 0.9613], ["O", 0.288, 0.3214, 0.9118], ["Sn", 0.8302, 0.0102, 0.6565], ["O", 0.3626, 0.7609, 0.6858], ["Si", 0.0079, 0.7576, 0.865], ["O", 0.0013, 0.9932, 0.9607], ["O", 0.9923, 0.4675, 0.6301], ["Sn", 0.8498, 0.3993, 0.7599], ["Sn", 0.148, 0.1641, 0.9376], ["O", 0.1103, 0.4213, 0.6957], ["O", 0.6989, 0.0693, 0.9129], ["Sn", 0.7659, 0.1491, 0.8422], ["O", 0.8378, 0.7395, 0.7301], ["Sn", 0.5037, 0.398, 0.9125], ["O", 0.3606, 0.888, 0.8299], ["Sn", 0.4913, 0.8631, 0.655], ["O", 0.2995, 0.6979, 0.7377], ["Si", 0.8359, 0.0624, 0.9035], ["O", 0.6839, 0.3686, 0.6315], ["O", 0.994, 0.5003, 0.9646], ["Sn", 0.5053, 0.7923, 0.7532], ["Sn", 0.672, 0.6516, 0.7063], ["O", 0.6008, 0.2147, 0.6979], ["Si", 0.3146, 0.9921, 0.643], ["O", 0.4876, 0.3335, 0.873], ["O", 0.146, 0.8472, 0.7305], ["O", 0.9821, 0.1627, 0.68], ["O", 0.1833, 0.5503, 0.81], ["O", 0.4627, 0.5822, 0.9139], ["Sn", 0.2141, 0.9475, 0.8167], ["O", 0.6532, 0.8931, 0.6299], ["O", 0.2474, 0.4043, 0.7365], ["Sn", 0.5168, 0.2827, 0.7257], ["O", 0.0237, 0.6851, 0.9277], ["Sn", 0.6702, 0.1889, 0.9392], ["O", 0.4858, 0.4899, 0.9608], ["O", 0.2167, 0.323, 0.7919], ["O", 0.8293, 0.9244, 0.9153], ["O", 0.9062, 0.762, 0.8883], ["O", 0.3362, 0.6667, 0.8716], ["Sn", 0.0219, 0.3385, 0.6573], ["Si", 0.3223, 0.3994, 0.7662], ["Sn", 0.8465, 0.492, 0.6545], ["O", 0.6239, 0.1992, 0.8562], ["O", 0.9021, 0.174, 0.6286], ["O", 0.4466, 0.8207, 0.7907], ["O", 0.9074, 0.3316, 0.8278], ["Si", 0.3618, 0.5171, 0.6423], ["O", 0.372, 0.0502, 0.8814], ["Si", 0.9283, 0.6571, 0.8088], ["O", 0.5154, 0.2202, 0.9227], ["Sn", 0.0881, 0.3457, 0.8184], ["O", 0.2897, 0.8238, 0.9241], ["O", 0.7577, 0.8121, 0.6718], ["Sn", 0.492, 0.237, 0.7937], ["Sn", 0.8735, 0.9375, 0.7931], ["O", 0.1463, 0.5316, 0.9133], ["O", 0.1387, 0.3158, 0.9623], ["O", 0.3722, 0.667, 0.6307], ["O", 0.5076, 0.6507, 0.8304], ["Sn", 0.0232, 0.2584, 0.7257], ["O", 0.3524, 0.9775, 0.6749], ["O", 0.3432, 0.0962, 0.7234], ["Sn", 0.8376, 0.5207, 0.9401], ["O", 0.3436, 0.6303, 0.9606], ["O", 0.9871, 0.3364, 0.7624], ["Si", 0.8835, 0.7823, 0.6566], ["O", 0.6343, 0.2973, 0.7592], ["O", 0.8218, 0.7323, 0.8045], ["Si", 0.1552, 0.6917, 0.9097], ["O", 0.3817, 0.5221, 0.6754], ["O", 0.6922, 0.357, 0.9642], ["O", 0.1227, 0.7189, 0.8779], ["O", 0.0687, 0.9854, 0.7868], ["O", 0.9174, 0.6333, 0.8424], ["O", 0.0122, 0.8474, 0.6782], ["O", 0.5187, 0.9615, 0.7342], ["Sn", 0.3466, 0.6834, 0.8304], ["O", 0.0505, 0.1021, 0.7375]]}, "definitions": "The barrier for holes is the channel's valence edge less the insulator's, and that for electrons is the insulator's conduction edge less the channel's. By our own rule, the glass's valence edge passes over one filled level for every 20 anions, which in oxides usually puts it 0.2 to 0.7 eV under the highest, and with nitrogen can put it further. Its conduction edge passes over up to as many empty levels that are spread over fewer than ten atoms.", "run_times": ["r²SCAN and HSE06 on the channel's crystal (4 atoms): 11 s on 16 vCPUs (Intel Xeon).", "melt, quench and vibrations of the glass with PET-MAD, 6 runs (111 atoms): 2,125 to 2,832 s each on 4 vCPUs (AMD EPYC).", "r²SCAN relaxation of the glass in the DFT code, 6 runs (111 atoms): 274 to 1,076 s each on 16 vCPUs (AMD EPYC, Intel Xeon).", "levels of the glass in the DFT code, once with HSE06 and twice with dielectric-dependent PBE0, 6 runs (111 atoms): 330 to 627 s each on 16 vCPUs (AMD EPYC, Intel Xeon).", "melt and quench of the insulator on the channel with PET-MAD, 10 runs (297 atoms): 1,332 to 1,778 s each on 16 vCPUs (AMD EPYC).", "r²SCAN relaxation of the stack in the DFT code, 10 runs (387 atoms): 446 to 1,909 s each on 16 vCPUs (AMD EPYC, Intel Xeon)."]}